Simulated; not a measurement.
{"formula": "CdAt2", "space_group": "R-3m", "property": "orbital make-up of the electronic states", "method": {"name": "r²SCAN+rVV10, with Löwdin's projections of the states", "program": "our DFT code", "known_error": "In our tests on 61 crystals, our DFT code and VASP agreed within 0.05 eV on a centre and 1 point on a share nine times in ten, but another choice of orbitals often changes a share by 10 to 60% of itself, and typically moves a centre by 0.1 eV, or by 0.3 for an early metal's d and 0.7 for a metal's p."}, "notes": ["Our DFT code projects the states on free atoms' orbitals, made orthogonal by Löwdin's method, and our own script averages over energy, so counts and shares are approximate.", "A shell's centre is the mean energy of the middle 80% of its filled states, over all its element's atoms, and its marks are the means around their 10% and 90% points. Its count includes its share of the bonds, so a formally empty shell has one too.", "In our tests against measurement (in arXiv:1505.05245 and arXiv:2007.11150), r²SCAN put the d states of Zn and Cd 1.6 to 3.2 eV too high.", "Energies are from the valence-band top, and states are counted down to −17 eV. A shell may have gaps between its marks, so its centre is a mean and needn't be a level. Weight in a distant band can pull a mark far out, and the centre too.", "The shares of the highest filled and the lowest empty state are means over any states that are degenerate with them. Those within 0.3 eV can differ, since a flatter band nearby can outweigh that state.", "These states are calculated without spin–orbit coupling, which would split At 6p.", "The remaining notes are on the crystal's structure and ground state.", "Nearly all the compounds of At from which the hull is built are copies of like elements' compounds, so a missing competing phase is likelier than usual.", "Spin–orbit coupling, left out unless a result names it, is strong in At. In our r²SCAN tests it raised four astatides' formation energies by 0.2 eV per At atom, lowered KAtF₄'s by as much, and narrowed the astatides' gaps by up to 0.9 eV.", "The gap in r²SCAN+rVV10 is typically 20 to 30% too narrow, by our tests.", "With spin–orbit coupling a gap in r²SCAN+rVV10 is usually too narrow, so it needn't be nearer the real one than the gap without."], "caution": "Some of these results are doubtful; see the notes after them.", "values": {"filled_shells": {"Cd 4d": {"electrons_per_atom": 10.0, "centre_eV": -8.09, "lower_mark_eV": -8.2, "upper_mark_eV": -8.0}, "At 6p": {"electrons_per_atom": 5.5, "centre_eV": -1.57, "lower_mark_eV": -3.6, "upper_mark_eV": -0.3}}, "shares_within_0.3_eV_of_the_valence_band_top_percent": {"At 6p": 97, "Cd 4d": 2, "the rest": 1}, "shares_within_0.3_eV_of_the_conduction_band_bottom_percent": {"At 6p": 32, "the rest": 68}, "shares_of_the_highest_filled_state_percent": {"At 6p": 98, "Cd 4d": 2}, "shares_of_the_lowest_empty_state_percent": {"At 6p": 26, "the rest": 73}}, "structure": {"cell": {"a": 4.351, "c": 21.255}, "sites": [["Cd", "3a", 0, 0, 0], ["At", "6c", 0, 0, 0.2492]], "relaxed_in": "r²SCAN+rVV10", "starting_structure": "a guess, made by putting other elements into another crystal's structure, with its cell estimated from like compounds, by learned potentials and a fit to DFT's volumes"}, "ground_state": {"method": "r²SCAN+rVV10", "program": "our DFT code", "energy_above_hull_meV_per_atom": 0, "magnetic_order": "none"}, "notes_on_the_results": {"notes": ["The rest of the states lies in shells that aren't named, such as most elements' outer s, or in no orbital, as between the atoms. At the conduction-band bottom it is so large that the named shells are a poor description. Most metals' empty p shells aren't projected on, so their neighbours' counts and shares take in part of that weight."]}, "run_times": {"this_property": ["Our DFT code, r²SCAN+rVV10 single point with density of states (3 atoms, 7×7×7 k-mesh, 15×15×15 k-mesh for the density of states): 17 s on 16 vCPUs (Intel Xeon)."]}}